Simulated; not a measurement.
{"formula": "AgCu2SbS4", "space_group": "I-42m", "property": "point defect", "of": {"defect": "Cr on Cu's site"}, "method": {"name": "r²SCAN supercell at one k-point, searched from several starting structures in PBEsol, corrected for its size, and set against HSE06's band edges", "program": "VASP 6.6.1, with our DFT code for the band edges and the permittivity, and pydefect 0.10.1 for the correction", "known_error": "Twenty-nine levels of Ti to Cu, nearly all in tetrahedral semiconductors, were 0.2 eV from measured ones on average, but both in gaps of over 3.5 eV were 0.8 too high; formation energies were 0.5 eV off for Schottky and Frenkel pairs, nearly all in halides, and a like calculation of neutral oxygen vacancies was 0.8 eV off; those tests had no host whose gap r²SCAN closes."}, "notes": ["Charges from +3 to −1 were calculated, in a supercell of 48 atoms whose images lie 10.3 Å apart. There, at one mean-value k-point, away from Γ, VASP relaxed 27 defect structures with PBEsol, and then, with r²SCAN, the best at each charge that the defect held. A relaxation stops, often at its first step in the second functional, once it is predicted to gain under 4 meV more in the first or 8 meV in the second, and that gain is counted. One that runs out of steps may have up to 50 meV left. The size correction (after Kumagai and Oba) uses a static permittivity of 14.9 to 19.5 by axis, from our DFT code's perturbation theory with r²SCAN. That functional gives this crystal next to no gap, so the permittivity is a rough one, from a coarse k-mesh that avoids the points of high symmetry.", "The values leave out spin–orbit coupling.", "The remaining notes are on the crystal's structure and ground state.", "r²SCAN puts Cu's and Ag's filled d levels too high, so such a compound's gap is typically 0.6 to 1.1 eV too narrow, and can close."], "caution": "Some of these results are doubtful; see the notes after them.", "structure": {"cell": {"a": 5.579, "c": 10.71}, "sites": [["Ag", "2a", 0, 0, 0], ["Cu", "4d", 0, 0.5, 0.25], ["Sb", "2b", 0, 0, 0.5], ["S", "8i", 0.2402, 0.2402, 0.3603]], "relaxed_in": "r²SCAN", "starting_structure": "a calculated one from the Alexandria database"}, "values": {"host_band_gap_eV": 0.71, "stable_charges": [0, -1], "further_charges_may_be_stable": true, "transition_levels": [{"charges": "0/-1", "above_valence_band_eV": 0.02, "below_conduction_band_eV": 0.69, "kind": "shallow acceptor"}], "formation_energy_with_fermi_level_at_valence_band_top_eV": {"0": 3.28, "-1": 3.3}, "formation_energy_with_fermi_level_in_mid_gap_eV": 2.94, "growth_for_these_energies": {"favours_the_defect": "most", "chemical_potentials_from_elements_at_0_K_eV": {"Cr": -2.88, "Cu": -0.57}, "in_equilibrium_with": ["the phases into which the crystal would decompose, in its place", "solid AgS₂ (structure by analogy)", "solid Ag₃SbS₃ from the Materials Project", "solid Cu₉Sb₄S₁₂ (structure by analogy)", "solid CuS from our own calculations", "solid Cu₂Cr₃SbS₈ from the Materials Project"]}}, "ground_state": {"method": "r²SCAN", "program": "our DFT code", "energy_above_hull_meV_per_atom": 18, "magnetic_order": "none"}, "notes_on_the_results": {"notes": ["Aligned by the mean electrostatic potential, HSE06's valence-band top lies 0.56 eV below r²SCAN's, and its conduction-band bottom 0.14 eV above r²SCAN's, whose gap is 0.00 eV with the supercell's settings. Since its bands meet or nearly do, r²SCAN's edges needn't be the same states as HSE06's, so whatever rests on them is rough. Unless it is said below, a deep level stays put while those edges move, so its depth changes by that edge's shift.", "The level (0/−1) is shallow: no deeper state of its hole was found by a search that began in PBEsol, and a hydrogen-like model with a calculated band mass of 0.33 free-electron masses binds it by roughly 0.017 eV.", "At a charge of −1, it has 4 S at 2.08 to 2.15 Å, where Cu had 4 S at 2.30 Å.", "These energies put the crystal 18 meV per atom above its competing phases of other formulas, which is within the functional's error, so it is taken as level with them, which narrows the chemical potentials' range or fixes them.", "Where Cr has a partly filled d or f shell, its levels are less sure, since r²SCAN misplaces such a shell. At a charge of +3 a state with two unpaired electrons lay lowest in PBEsol, but had some of its charge in a band. So the one that was kept, with no unpaired electrons, may be an excited state, and that charge more stable than it seems.", "With the Fermi level at the valence-band top, the formation energy is 4.38 eV at a charge of +3. By these runs that charge is never stable, and in a larger cell the defect may not keep it.", "With so narrow a gap in r²SCAN the bands are far from parabolic, so the band mass is rough, and so is a shallow level's depth. Only the nearest neighbours are listed, so longer bonds may be left out."]}, "run_times": {"this_property": ["Our DFT code, r²SCAN single point (8 atoms, 75 k-points): 9 s on 4 vCPUs (AMD EPYC).", "Our DFT code, HSE06 single point with band energies, 2 runs (8 atoms, 5×5×5 k-mesh): 37 s (bands at 2 k-points) and 1.8 min (bands at 3 k-points) on 16 vCPUs (AMD EPYC).", "Our DFT code, HSE06 single point (8 atoms, 5×5×5 k-mesh): 39 s on 16 vCPUs (AMD EPYC).", "Our DFT code, r²SCAN single point with band energies (8 atoms, 147 k-points, bands at 4 k-points): 6 s on 4 vCPUs (AMD EPYC 9R45).", "Our DFT code, r²SCAN DFPT permittivity and Born charges with their ground state (8 atoms, 75 k-points): 9.4 min on 4 vCPUs (Intel Xeon 6975P-C).", "Our DFT code, r²SCAN DFPT Γ-point phonons with their ground state (8 atoms, 75 k-points): 47 min on 4 vCPUs (Intel Xeon Platinum 8259CL).", "pydefect, finite-size charge corrections, 26 runs: 2 to 3 s each on 4 vCPUs, summing to 54 s.", "Its runs, timed or not, include those on the perfect crystal, and any on an element, but not those behind its hull of competing phases."]}}